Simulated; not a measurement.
{"formula": "AuCr3O8", "space_group": "C2/m", "property": "relaxed structure and formation energy", "method": {"name": "r²SCAN+U (U = 1 eV on Cr)", "program": "dft", "known_error": "On oxides and halides with a U in our tests, it missed measured formation enthalpies by 0.03 eV per atom and volumes by 1% on average. Its competing phases and elements may have used any of our builds. Put on one zero, their energies agreed within 0.13 meV per atom in nine of ten, but about one magnetic run in fifty ended in another state."}, "notes": ["The values with spin–orbit coupling rest on a further run, with no atom moved and the spins started along c. All the others leave it out.", "The hull is built from a list of measured and predicted phases of these elements, in the same method. Most of those were relaxed by a learned potential and then loosely by DFT, which in a few left the potential's cell as it was.", "The energies of the metals with a U, and of O₂, F₂ and Cl₂, each have a shift that is fitted to measured formation enthalpies.", "A label such as Cr1 counts that element's sites, in the structure's order.", "The formation energy is relative to fcc Au, Cr's fitted energy and O₂'s fitted energy.", "Our list of phases has no other structure of this formula, so none was compared.", "Its gap is called direct or indirect in the zone of the magnetic cell, which is twice as large as the crystal's primitive cell and folds its bands.", "In our tests on oxides, the gap in r²SCAN with a U missed measured ones by 0.5 eV on average, and was about as often too wide as too narrow.", "With spin–orbit coupling a gap in r²SCAN+U is usually too narrow, so it needn't be nearer the real one than the gap without.", "r²SCAN+U can choose the wrong magnetic order, or give one to a crystal that really has none."], "structure": {"cell": {"a": 8.612, "b": 5.435, "c": 7.961, "beta": 99.88}, "sites": [["Au", "2a", 0, 0, 0], ["Cr", "2c", 0, 0, 0.5], ["Cr", "4i", 0.3262, 0, 0.3013], ["O", "4i", 0.2108, 0, 0.4432], ["O", "4i", 0.2243, 0, 0.1069], ["O", "8j", 0.0609, 0.2509, 0.6744]], "relaxed_in": "r²SCAN+U (U = 1 eV on Cr)", "before_relaxation": {"source": "a calculated one from the Materials Project", "space_group": "C2/m", "cell": {"a": 8.859, "b": 5.521, "c": 8.355, "beta": 101.22}, "sites": [["Au", "2a", 0, 0, 0], ["Cr", "2c", 0, 0, 0.5], ["Cr", "4i", 0.3205, 0, 0.3044], ["O", "4i", 0.2064, 0, 0.439], ["O", "4i", 0.2196, 0, 0.1131], ["O", "8j", 0.0677, 0.2513, 0.6698]]}}, "values": {"formation_energy_eV_per_atom": -1.549, "energy_above_hull_meV_per_atom": 60, "band_gap_eV": 1.33, "gap_is_direct": false, "least_direct_gap_eV": 1.41, "density_g_per_cm3": 4.35, "volume_Å3_per_atom": 15.3, "magnetic_order": "antiferromagnetic", "kind_of_order_is_decided_in_this_method": true, "net_moment_μB_per_formula_unit": 0.0, "formation_energy_with_spin_orbit_eV_per_atom": -1.545, "band_gap_with_spin_orbit_eV": 1.23, "dimensions_of_bonding": 3, "is_polar": false, "nearest_neighbours_Å": {"Cr–O": 1.63, "Au–O": 1.97}, "neighbours": {"Au": "2 O at 1.97 Å (180° apart)", "Cr1": "6 O (2 at 1.94 and 4 at 1.95 Å) [CrO₆ octahedron]", "Cr2": "4 O (1 at 1.63, 1 at 1.64 and 2 at 1.66 Å) [CrO₄ tetrahedron]", "O1": "2 Cr at 1.63 and 1.94 Å (150° apart)", "O2": "1 Cr at 1.64 Å and 1 Au at 1.97 Å (Cr–O–Au 137°)", "O3": "2 Cr at 1.66 and 1.95 Å (137° apart)"}, "shortest_distances_of_other_pairs_Å": {"Cr–Cr": 3.36, "Au–Cr": 3.37}, "lowest_mixture_of_other_formulas": [{"formula": "CrO2", "space_group": "P4_2/mnm", "share_of_atoms": 0.438, "formation_energy_eV_per_atom": -2.077, "structure_is_from": "the Materials Project"}, {"formula": "Cr5O12", "space_group": "Pbcn", "share_of_atoms": 0.354, "formation_energy_eV_per_atom": -1.84, "structure_is_from": "the Materials Project"}, {"formula": "Au2O3", "space_group": "Fdd2", "share_of_atoms": 0.208, "formation_energy_eV_per_atom": -0.233, "structure_is_from": "the Materials Project"}], "energy_above_that_mixture_meV_per_atom": 60}, "notes_on_the_results": {"notes": ["DFT reaches this structure both by itself and after a learned potential has taken the relaxation's first steps. No distortion of lower symmetry was looked for, except any that an order of spins or orbitals brings, so the crystal may be unstable against one.", "Through its 6 O, Cr1 shares corners with 6 Cr (Cr–O–Cr 137 to 150°). Through its 4 O, Cr2 shares corners with 3 Cr (Cr–O–Cr 137 to 150°). That count leaves out Au.", "Occupations of the d shells' natural orbitals, out of 1 for each spin, with U = 1 eV on Cr: Cr1, majority 0.95, 0.94 × 2, 0.30 × 2 and minority 0.24 × 2, 0.10 × 2, 0.09; Cr2, majority 0.47, 0.46, 0.44, 0.42, 0.41 and minority 0.46, 0.45, 0.43, 0.39 × 2."]}, "run_times": {"relaxation_and_ground_state": ["The learned potential PET-OMat, first guess at the structure, which DFT may not use (12 atoms): 9 s on 4 vCPUs (Intel Xeon).", "r²SCAN+U single point, 8 runs (12 atoms): from 16 s (42 k-points, spin-polarised) to 21 s (72 k-points, spin-polarised, light settings) on 4 vCPUs, summing to 2.5 min.", "r²SCAN+U single point, 9 runs: from 7 s (24 atoms, 30 k-points, spin-polarised, light settings) to 22 s (24 atoms, 120 k-points, spin-polarised) on 16 vCPUs (AMD EPYC), summing to 1.9 min.", "r²SCAN+U relaxation, 5 runs (12 atoms): from 8 s (63 k-points, spin-polarised, 2 steps) to 17 s (42 k-points, spin-polarised, 10 steps) on 16 vCPUs (AMD EPYC), summing to 62 s.", "r²SCAN+U single point with band energies, 3 runs (24 atoms, spin-polarised): from 9 s (16 k-points, bands at 13 k-points) to 43 s (120 k-points, bands at 130 k-points) on 16 vCPUs (AMD EPYC), summing to 89 s.", "r²SCAN+U+SOC single point with band energies, 2 runs (24 atoms, 16 k-points): 31 s (bands at 13 k-points) and 45 s (with a search for the band edges over many further k-points) on 16 vCPUs (AMD EPYC).", "Together these used 1.7 vCPU-hours."]}}